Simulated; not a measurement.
{"formula": "CdP4", "space_group": "P2_1/c", "property": "point defect", "of": {"defect": "P vacancy", "site": ["P", "4e", 0.3995, 0.602, 0.1003]}, "method": {"name": "DD-RSH-CAM supercell at one k-point, with the atoms held where r²SCAN left them after a search in PBEsol, and corrected for its size", "program": "VASP 6.6.1, with our DFT code for the band gap and the permittivities, and pydefect 0.10.1 for the correction"}, "caution": "Some of these results are doubtful; see the notes after them.", "values": {"host_band_gap_eV": 0.98, "stable_charges": [1, 0, -1], "transition_levels": [{"charges": "+1/0", "above_valence_band_eV": 0.11, "below_conduction_band_eV": 0.87}, {"charges": "0/-1", "above_valence_band_eV": 0.13, "below_conduction_band_eV": 0.85}]}, "structure": {"cell": {"a": 5.289, "b": 5.176, "c": 7.66, "beta": 99.41}, "sites": [["Cd", "2a", 0, 0, 0], ["P", "4e", 0.2623, 0.2104, 0.7519], ["P", "4e", 0.3995, 0.602, 0.1003]], "relaxed_in": "r²SCAN", "starting_structure": "a measured one from the Crystallography Open Database"}, "ground_state": {"method": "r²SCAN", "program": "our DFT code", "energy_above_hull_meV_per_atom": 0, "magnetic_order": "none"}, "repeats": [{"of": "the study of a defect in DD-RSH-CAM", "report": ["Our DFT code repeated one DD-RSH-CAM run for each charge that counts, on the structure that was picked from VASP's runs, with its own PAW files. Counting from the valence-band top, it has (+1/−1) at 0.12 eV, where VASP has (+1/0) at 0.11 eV; (0/−1) at 0.13 eV. VASP's values are in brackets. The gap, the step from the supercell's k-point to the true valence-band top and the permittivity weren't repeated. Our DFT code's orbitals weren't examined, so VASP's runs decide which states count."], "run_times": {"this_calculation": ["Our DFT code, DD-RSH-CAM single point, 4 runs (1 k-point): from 2.0 min (50 atoms) to 4.3 min (49 atoms, spin-polarised) on 16 vCPUs (AMD EPYC), summing to 11 min.", "pydefect, finite-size charge corrections, 2 runs: 2 s each on 4 vCPUs (AMD EPYC).", "Our DFT code, r²SCAN single point with band energies (10 atoms, 90 k-points, bands at 26 k-points): 13 s on 4 vCPUs (AMD EPYC).", "Together these used 2.8 vCPU-hours."]}}], "notes_on_the_results": {"notes": ["Charges from +3 to −1 were calculated, in a supercell of 50 atoms whose images lie 10.0 Å apart. There, at one mean-value k-point, away from Γ, VASP relaxed 17 defect structures with PBEsol, and then, with r²SCAN, the best at each charge that the defect held. A relaxation stops, often at its first step in the second functional, once it is predicted to gain under 4 meV more in the first or 8 meV in the second, and that gain is counted. One that runs out of steps may have up to 50 meV left. The size correction (after Kumagai and Oba) uses a static permittivity of 16 to 26 by axis. Of two sites it is on the one that is lowest at a charge of +1, by 0.26 eV in PBEsol. Its other charges were started only there, and on another site its levels may differ.", "VASP then ran DD-RSH-CAM on three of the defect's structures and on the perfect cell, with the atoms held. Those are the states that were stable in r²SCAN or might become so, and the hybrid hasn't tested any other charge. The valence-band top is the perfect cell's highest level, moved by r²SCAN's step from its k-point to the true top, and the gap of 1.0 eV is DD-RSH-CAM's by our DFT code. DD-RSH-CAM's share of exact exchange falls from 100% at short range to 9% at long range, which is the inverse of the crystal's electronic permittivity, and is half way between at 0.4 Å.", "As the Fermi level rises through the gap, the defect's charge goes from +1 to 0, then −1. (+1/0) lies 0.11 eV above the valence-band top and 0.87 eV below the conduction-band bottom. (0/−1) lies 0.13 eV above the valence-band top and 0.85 eV below the conduction-band bottom.", "Counting from the valence-band top, the study from r²SCAN's energies, in HSE06's gap of 1.0 eV, has (+1/−1) at 0.10 eV. That puts (+1/−1) 0.93 eV below HSE06's conduction-band bottom.", "At a charge of +1, one P atom nearby moves 1.4 Å, to lie between two empty sites, and then has 3 P at 2.20 to 2.43 Å. At a charge of 0, with one unpaired electron and 46% of the atoms' spin on two P, one P atom nearby moves 2.1 Å, into the empty site (so that the vacancy is then on that atom's site), and then has 2 P at 2.14 to 2.20 Å. At a charge of −1, one P atom nearby moves 2.0 Å, into the empty site (so that the vacancy is then on that atom's site), and then has 2 P at 2.19 Å and 1 Cd at 2.62 Å.", "At a charge of 0 and −1 the vacancy has moved from the site that is named to a neighbouring one, which may be of another kind. Only the nearest neighbours are listed, so longer bonds may be left out.", "The charge 0 is stable by only 0.01 eV, which is within this method's error, so it may not be stable at all. The level (+1/0) lies so near the valence-band top that the charge +1 may not be stable.", "The remaining notes are on the crystal's structure and ground state.", "At its size, the gap in r²SCAN is typically 20 to 40% too narrow, by our tests, and can be under half the real one."], "on_the_method": {"known_error": "This sort of defect wasn't checked systematically, but donors' levels deeper than 0.1 eV were 0.4 eV from measured ones on average, and anion vacancies' 0.2 eV."}}, "run_times": {"this_property": ["Our DFT code, r²SCAN DFPT permittivity and Born charges with their ground state (10 atoms, 120 k-points, 486-point k-mesh for the density and further k-points of its own for the field's response): 89 s on 16 vCPUs (AMD EPYC).", "Our DFT code, RPA@r²SCAN dielectric matrix at one q-point with its ground state (10 atoms, 4 k-points, 863 empty bands, 150 eV screening cutoff): 15 s on 16 vCPUs (AMD EPYC).", "Our DFT code, DD-RSH-CAM single point (10 atoms, 72 k-points): 52 s on 16 vCPUs (AMD EPYC).", "Our DFT code, DD-RSH-CAM's screened stand-in single point with band energies (10 atoms, 72 k-points, bands at 5 k-points): 1.7 min on 16 vCPUs (Intel Xeon).", "Our DFT code, r²SCAN single point (10 atoms, 48 k-points): 8 s on 4 vCPUs (AMD EPYC).", "Our DFT code, HSE06 single point with band energies (10 atoms, 72 k-points, bands at 5 k-points): 91 s on 16 vCPUs (AMD EPYC).", "Our DFT code, r²SCAN single point with band energies (10 atoms, 90 k-points, bands at 4 k-points): 10 s on 4 vCPUs (AMD EPYC).", "Our DFT code, r²SCAN DFPT Γ-point phonons, permittivity and Born charges with their ground state (10 atoms, 120 k-points, 486-point k-mesh for the density and further k-points of its own for the field's response): 78 s on 16 vCPUs (AMD EPYC).", "Our DFT code, r²SCAN DFPT Γ-point phonons with their ground state (10 atoms, 420 k-points): 64 s on 16 vCPUs (AMD EPYC).", "pydefect, finite-size charge corrections, 18 runs: 2 to 3 s each on 4 vCPUs, summing to 38 s.", "Its runs, timed or not, include those on the perfect crystal, and the semilocal search for the defect's structures."]}}